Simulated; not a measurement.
{"material": "amorphous Ge₁₈Sb₆Se₇₆", "nominal_atomic_percent": {"Ge": 18.0, "Sb": 6.0, "Se": 76.0}, "how_its_cells_were_made": "A learned potential (a NEP) cooled 6 melts of about 100 atoms (starting temperature 1200 K) at 0.7 K/ps, under 0.3 GPa, and another, PET-MAD, annealed them. VASP, in r²SCAN+rVV10 without spin, then relaxed each glass's atoms and volume at 0 K. The melts were cooled under a load, which was chosen to bring six trial glasses near their measured densities. So fast a quench leaves more disorder than a real glass has, and the composition may really crystallise or unmix.", "cell": "Number 1 of 6. One cell's values scatter about the glass's.", "atoms_in_the_cell": {"Ge": 18, "Sb": 6, "Se": 76}, "structure": {"method": "A learned potential's quench, last relaxed in r²SCAN+rVV10 by our DFT code.", "cubic_cell_side_angstrom": 14.602, "positions_angstrom": {"Ge": [[9.02, 4.65, 12.63], [12.45, 4.18, 13.21], [4.66, 2.07, 11.58], [13.14, 13.04, 1.0], [11.19, 7.51, 13.95], [9.37, 0.32, 5.03], [4.11, 11.42, 1.96], [1.26, 10.95, 13.82], [1.48, 3.81, 13.11], [10.78, 10.34, 0.45], [13.14, 7.57, 4.71], [0.38, 1.76, 6.79], [8.93, 12.05, 12.24], [0.81, 11.28, 8.52], [3.53, 5.69, 10.73], [0.43, 4.75, 5.97], [9.66, 8.19, 5.45], [3.66, 10.41, 7.0]], "Sb": [[12.45, 1.08, 2.84], [2.18, 7.7, 4.37], [3.86, 14.48, 14.4], [12.31, 10.16, 8.12], [5.87, 7.16, 8.07], [8.31, 11.06, 7.6]], "Se": [[9.37, 10.1, 10.93], [2.96, 11.22, 12.16], [11.48, 0.09, 0.62], [14.1, 6.8, 6.76], [8.37, 11.35, 4.97], [5.04, 9.23, 2.17], [9.45, 2.67, 5.28], [5.41, 4.26, 11.08], [6.13, 0.75, 6.27], [4.09, 3.47, 1.15], [6.0, 10.74, 10.51], [8.21, 14.27, 7.03], [2.14, 9.31, 8.41], [0.81, 8.58, 13.58], [10.6, 13.72, 11.92], [3.55, 2.14, 4.89], [14.54, 14.09, 2.59], [12.16, 11.21, 2.16], [6.68, 12.71, 11.68], [11.81, 5.89, 3.67], [13.81, 11.05, 10.2], [1.79, 11.52, 1.48], [14.11, 2.6, 13.77], [9.74, 0.05, 9.95], [14.08, 11.26, 6.56], [11.54, 14.06, 4.72], [8.1, 4.98, 1.34], [6.94, 4.85, 13.82], [4.62, 0.84, 9.53], [2.18, 13.24, 8.48], [5.48, 12.53, 0.42], [5.62, 2.3, 7.89], [7.33, 9.09, 11.54], [3.45, 6.17, 8.39], [0.02, 8.52, 3.18], [9.78, 2.83, 2.97], [5.94, 1.09, 13.33], [11.89, 2.48, 10.29], [13.86, 0.15, 8.2], [6.73, 5.39, 6.29], [2.49, 11.2, 5.06], [2.87, 13.57, 12.17], [5.57, 5.52, 4.24], [14.03, 12.49, 13.46], [3.19, 7.83, 1.96], [4.37, 12.33, 8.2], [12.6, 4.64, 10.88], [2.12, 0.49, 5.66], [5.42, 9.0, 6.28], [13.86, 1.16, 10.32], [11.66, 9.41, 5.11], [9.97, 8.23, 1.23], [2.01, 8.53, 11.58], [1.75, 5.15, 4.05], [3.26, 1.75, 2.49], [10.68, 12.15, 7.91], [8.06, 9.21, 4.03], [10.12, 5.87, 5.3], [2.52, 5.01, 0.28], [8.1, 1.61, 10.61], [7.96, 14.38, 3.15], [1.24, 5.2, 11.2], [8.99, 8.51, 7.7], [6.97, 6.59, 2.65], [9.88, 6.8, 12.11], [7.69, 1.99, 2.27], [13.48, 3.02, 5.43], [1.41, 3.61, 7.84], [8.9, 11.71, 14.59], [8.88, 3.83, 10.37], [12.94, 6.03, 14.58], [10.39, 3.16, 13.87], [12.14, 9.58, 13.26], [4.15, 7.61, 12.0], [2.39, 1.82, 12.21], [4.21, 12.51, 4.09]]}}, "density": {"method": "The volume that VASP's r²SCAN+rVV10 gave after the learned potential's quench.", "known_error": "It was about 4% under the measured density in 32 chalcogenide glasses and films.", "g_per_cm3": 4.29}, "thermal_conductivity": {"method": "Calculated by the harmonic theory of Allen and Feldman, in r²SCAN+rVV10 without spin, by our plane-wave PAW DFT code. That relaxed the cell's atoms again at its volume, to 0.003 eV/Å, and found its force constants by perturbation theory, at 300 eV and Γ. They were interpolated to 4×4×4 wavevectors, with the long-ranged forces of the Born charges. A mode's diffusivity sums its couplings to the others by the heat flux, and we gave that sum's delta function a Gaussian's standard deviation of 0.38 meV, which is four spacings of the lower half of the modes. The modes have Bose–Einstein statistics, and the structure is frozen at every temperature. Anharmonicity, the long free paths of sound waves, any electrons' heat and a film's interfaces are left out.", "known_error": "It usually reads low, and it failed its check on changes. For about 35 chalcogenide glasses and films at room temperature, it gave a median of about 0.75 of the measured value, and 0.6 to 1.15 for eight in ten. Most bulk selenides read about 0.7, as did Ge₂Sb₂Te₅, the best-measured film, while one laboratory's films and two Te-rich glasses mostly read high. It followed the changes among bulk Ge–Ga–Se glasses, but among like tellurides it did worse than assuming none. Other temperatures are unchecked, and many such glasses soften or crystallise below 600 K.", "at_300_k_w_per_m_k": 0.139, "along_x_y_and_z_at_300_k_w_per_m_k": [0.132, 0.152, 0.132], "by_temperature_w_per_m_k": {"100 K": 0.126, "150 K": 0.133, "200 K": 0.136, "250 K": 0.138, "300 K": 0.139, "400 K": 0.14, "500 K": 0.14, "600 K": 0.14}}, "dielectric_response": {"method": "Perturbation theory in r²SCAN+rVV10 by our DFT code, on one shifted k-point, with the ions' part from the harmonic modes at Γ. One soft mode can dominate that part in a cell.", "known_error": "These weren't checked against measurements, and defect levels in a quenched cell's gap can inflate them. In 99 chalcogenide cells the electronic constant was a median 6% above that of a method in VASP, and the static one 9%. In this cell, the program warned that the k-points may be too few for this response.", "electronic_dielectric_constant": 7.27, "static_dielectric_constant": 10.3, "mean_born_charges_e": {"Ge": 2.5, "Sb": 2.47, "Se": -0.79}}, "run_times": ["r²SCAN+rVV10 relaxation, perturbation theory with a field and Allen–Feldman sums in our DFT code (100 atoms): 1,008 s on 16 vCPUs (AMD EPYC)."]}